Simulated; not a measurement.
{"formula": "RbAgScBr6", "space_group": "P312", "property": "magnetic ground state among collinear orders", "method": {"name": "r²SCAN+rVV10", "program": "dft", "known_error": "On oxides and halides that come out as metals without a U in our tests, it told rightly whether a magnet has a net moment or is an antiferromagnet in 25 of 44, and gave moments to 32 of 38 that have no magnetic order. Its competing phases and elements may have used any of our builds. Put on one zero, their energies agreed within 0.13 meV per atom in nine of ten, but about one magnetic run in fifty ended in another state."}, "notes": ["The moments are spins alone, and a site's is that within a sphere whose radius is about 0.4 of its atom's shortest bond.", "Without a U, r²SCAN+rVV10 can turn an insulating oxide or halide with moments into a metal.", "r²SCAN+rVV10 can give a metal moments that are too large, or that the real one lacks, and can choose the wrong order."], "caution": "Some of these results are doubtful; see the notes after them.", "values": {"magnetic_order": "ferromagnetic", "kind_of_order_is_decided_in_this_method": false, "net_moment_μB_per_formula_unit": 1.0, "magnetisation_T": 0.038, "site_moments_μB": {"Ag": 0.29, "Br": 0.09}, "spin_polarisation_at_fermi_level_percent": -100, "whole_band_gap_of_the_insulating_spin_eV": 3.08, "list_of_orders": [{"order": "parallel spins", "energy_meV_per_magnetic_atom": 0}, {"order": "spins opposed in none of the Ag–Ag pairs at 7.02 Å and all at 7.17 Å", "energy_meV_per_magnetic_atom": 3.5}, {"order": "spins opposed in 1/3 of the Ag–Ag pairs at 7.02 Å and none at 7.17 Å", "energy_meV_per_magnetic_atom": 9.7}, {"order": "spins opposed in 2/3 of the Ag–Ag pairs at 7.02 Å and none at 7.17 Å", "energy_meV_per_magnetic_atom": 21}]}, "structure": {"cell": {"a": 7.021, "c": 7.17}, "sites": [["Rb", "1a", 0, 0, 0], ["Ag", "1d", "1/3", "2/3", 0.5], ["Sc", "1f", "2/3", "1/3", 0.5], ["Br", "6l", 0.3888, 0.0102, 0.28]], "relaxed_in": "r²SCAN+rVV10", "starting_structure": "a calculated one from the Alexandria database"}, "ground_state": {"method": "r²SCAN+rVV10", "program": "dft", "energy_above_hull_meV_per_atom": 83}, "notes_on_the_results": {"notes": ["By their coarse meshes of k-points, the list's energies can be several meV off.", "The polarisation is averaged over about 0.1 eV, and is negative since it favours the minority spin.", "The magnetic order is undecided, since the lowest states are too close to rank with confidence. One of them has opposed spins and no net moment, and the values are for another.", "This is the lowest state found from eight collinear starts. The list's distances and energies, per Ag, are from rougher runs with fewer k-points, on the structure relaxed from parallel spins. With the full k-points, and relaxed only where that promised a gain, the best other state lies 1.8 meV per Ag higher. The list leaves out further states, from +22 up.", "The Ag ions lie on a symmetry axis and, by a rough count from the net moment, may have their d level partly filled. Uniform strains that split it led to no clearly lower state, but no run started from a Jahn–Teller distortion that alternates from ion to ion. So r²SCAN+rVV10 could have missed a gap that needs such a distortion, or an order of the orbitals or charges.", "It is a half-metal, with its gap in the majority spin."]}}